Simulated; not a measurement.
{"formula": "Zr6FeZn2", "space_group": "P-62m", "property": "surface energy and work function", "of": {"face": "(0 0 0 1)", "terminations": ["Zr3Zn2, with Zr3Fe at 1.64 Å beneath it as cut", "Zr3Fe, with Zr3Zn2 at 1.64 Å beneath it as cut"]}, "method": {"name": "r²SCAN on a slab", "program": "dft", "known_error": "In our r²SCAN tests on four faces of Fe and Ni, work functions were 0.25 to 1.0 eV too low, and Fe's mean surface energy matched measurement; other magnets' are untested."}, "notes": ["The slab was started in the crystal's magnetic order, and no other was tried at the face.", "The surface stress is rough: in our test on one face of a metal, it went from 0.8 to 1.9 N/m with the mesh and the thickness.", "The moments are sizes, for each element's outermost atoms, however deep those lie. Each is within a sphere whose radius is about 0.4 of its atom's shortest bond, so a change in that bond at the face changes the value by that alone.", "The cut breaks 27.7 Zr–Zr (3.20 to 3.29 Å), 11.1 Zr–Zn (2.93 Å), 5.5 Zr–Fe (2.57 Å) and 3.7 Zn–Zn (3.29 Å) bonds per nm², for the two new faces together.", "The slab's two sides differ, so its energy and stress are their means, and any pair of numbers is in the order of the terminations.", "The slab is bare and stoichiometric. A learned potential (PET-OMat) chose its cut and starting positions, from which r²SCAN relaxed it, with its middle held. A reconstruction may have been missed, and no other thickness was tried.", "The remaining notes are on the crystal's structure and ground state.", "r²SCAN puts the magnetic metals Cr, Fe and Co too low in energy beside many of their compounds, so one that has been made can seem unstable, most of all where that element is among its competing phases.", "r²SCAN can give a metal moments that are too large, or that the real one lacks, and can choose the wrong order."], "caution": "The crystal's structure or ground state is in some doubt; see the notes after the results.", "values": {"mean_surface_energy_J_per_m2": 1.6, "work_function_eV": [3.33, 3.23], "mean_tensile_surface_stress_averaged_over_directions_N_per_m": 1.7, "outer_atoms_move_out_from_slab_middle_A": [{"Zr": -0.07, "Zn": -0.21}, {"Zr": -0.15, "Fe": 0.01}], "moment_within_spheres_of_topmost_atoms_μB": [{"Fe": 0.36}, {"Fe": 2.56}], "their_moment_within_spheres_in_the_crystal_μB": [{"Fe": 1.25}, {"Fe": 1.25}]}, "structure": {"cell": {"a": 7.903, "c": 3.286}, "sites": [["Zr", "3f", 0.3974, 0, 0], ["Zr", "3g", 0.7497, 0, 0.5], ["Fe", "1a", 0, 0, 0], ["Zn", "2d", "1/3", "2/3", 0.5]], "relaxed_in": "r²SCAN", "starting_structure": "a calculated one from the Alexandria database", "slab": {"atoms": 36, "thickness_A": 13.1, "surface_cell": {"a": 7.9, "b": 7.9, "gamma": 120.0}}}, "ground_state": {"method": "r²SCAN", "program": "dft", "energy_above_hull_meV_per_atom": 52, "magnetic_order": "ferromagnetic", "kind_of_order_is_decided_in_this_method": false}, "notes_on_the_results": {"notes": ["The remaining notes are on the crystal's structure and ground state.", "The magnetic order is undecided, since the lowest states are too close to rank with confidence."]}, "run_times": {"this_property": ["The learned potential PET-OMat, first guess at the structure, which DFT may not use (9 atoms): 11 s on 4 vCPUs (AMD EPYC).", "The learned potential PET-OMat, screening and relaxations of candidate slabs, 3 runs (at most 96 atoms): from 37 s (1 face) to 1.9 min (8 faces) on 16 vCPUs, summing to 3.2 min.", "r²SCAN relaxation in a fixed cell, 3 runs (spin-polarised, cell with vacuum): from 2.5 min (18 atoms, 55 k-points, 7 steps) to 6.6 min (36 atoms, 25 k-points, 6 steps) on 16 vCPUs (Intel Xeon), summing to 12 min.", "r²SCAN single point, 6 runs (spin-polarised): from 16 s (9 atoms, 980 k-points) to 6.2 min (27 atoms, 68 k-points, cell with vacuum) on 16 vCPUs, summing to 13 min.", "Together these used 7.6 vCPU-hours.", "These runs were for 3 cuts of its faces together."]}}